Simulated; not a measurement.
{"formula": "YAu4Bi", "space_group": "F-43m", "property": "Bader charges", "method": {"name": "r²SCAN, with Bader's analysis of the density", "program": "our DFT code", "known_error": "In our tests on over 100 crystals, our DFT code's and VASP's mean charges of an element differed by 0.01 e in the median, and by about 0.3 e at most, in perchlorates, where our DFT code's match a calculation with all the electrons."}, "notes": ["A Bader charge is not an oxidation state: in a salt it's usually smaller, and in an alloy it also counts how the atoms share the space.", "Our own script averages the atoms' charges, and gives any maximum of the density on a bond between two like atoms of a non-metal or metalloid to those atoms.", "Electrons between the atoms, as in an electride, count as an atom's unless the density has a maximum there.", "The values leave out spin–orbit coupling."], "structure": {"cell": {"a": 7.98}, "sites": [["Y", "4a", 0, 0, 0], ["Au", "16e", 0.6253, 0.6253, 0.6253], ["Bi", "4c", 0.25, 0.25, 0.25]], "relaxed_in": "r²SCAN", "starting_structure": "a calculated one from the Alexandria database"}, "values": {"mean_charges_e": {"Y": 1.87, "Au": -0.47, "Bi": 0.01}, "mean_basin_volumes_Å3": {"Y": 16.0, "Au": 21.1, "Bi": 26.7}}, "ground_state": {"method": "r²SCAN", "program": "our DFT code", "energy_above_hull_meV_per_atom": 89, "magnetic_order": "none"}, "run_times": {"this_property": ["Our DFT code, r²SCAN single point with Bader charges (6 atoms, 9×9×9 k-mesh): 9 s on 4 vCPUs (AMD EPYC)."]}}